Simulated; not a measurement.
{"formula": "Ta3IrN", "space_group": "Cmcm", "property": "electric field gradients and quadrupole couplings", "method": {"name": "r²SCAN", "program": "dft", "known_error": "These runs use's own PAW data, which differ from the ground state's."}, "notes": ["The gradients are for atoms at rest. Vzz is the tensor's principal value of largest size. A coupling is the size of eQVzz/h, for the isotope's tabulated quadrupole moment Q (Stone, IAEA, INDC(NDS)-0833, 2021). A site's number counts its element's sites in the structure's order.", "Spin–orbit coupling is left out, which can move the gradients at and beside Ta and Ir. In our tests it moved some heavy elements' by next to nothing, and Bi's in Bi₂Se₃ by over half."], "caution": "Some of these results are doubtful; see the notes after them.", "structure": {"cell": {"a": 3.048, "b": 11.062, "c": 8.622}, "sites": [["Ta", "4c", 0, 0.0359, 0.25], ["Ta", "8f", 0, 0.3691, 0.0448], ["Ir", "4c", 0, 0.7461, 0.25], ["N", "4a", 0, 0, 0]], "relaxed_in": "r²SCAN", "starting_structure": "a calculated one from the Alexandria database"}, "values": {"sites": {"Ta1": {"Vzz_1e21_V_per_m2": -9.55, "asymmetry": 0.63, "isotope": "181Ta", "quadrupole_coupling_size_MHz": 732, "highest_NQR_line_MHz": 150}, "Ta2": {"Vzz_1e21_V_per_m2": 5.21, "asymmetry": 0.05, "isotope": "181Ta", "quadrupole_coupling_size_MHz": 399, "highest_NQR_line_MHz": 85.5}, "Ir": {"Vzz_1e21_V_per_m2": 32.6, "asymmetry": 0.42, "Vzz_axis": "along a", "isotope": "191Ir", "quadrupole_coupling_size_MHz": 643, "highest_NQR_line_MHz": 330}, "N": {"Vzz_1e21_V_per_m2": 0.64, "asymmetry": 0.33, "isotope": "14N", "quadrupole_coupling_size_MHz": 0.318, "highest_NQR_line_MHz": 0.264}}}, "ground_state": {"method": "r²SCAN", "program": "dft", "energy_above_hull_meV_per_atom": 57, "magnetic_order": "none"}, "notes_on_the_results": {"notes": ["By Löwdin's projections in the DFT code, Ir's d orbitals hold 7.86 electrons, and dxy + dx²−y² − (dxz + dyz)/2 − dz² is +0.02, with z along the axis of Vzz. These counts move charge from anions to cations, so they compare only between sites with like neighbours, and to about 0.03 electron. A positive imbalance makes Vzz more positive, but uneven p orbitals, which aren't counted, often outweigh it.", "The gradient at Ir is less sure than the known error says.", "At Ta1, Ta2 and N, a coarser mesh of k-points may change the gradient by up to a quarter, or by 0.04 × 10²¹ V/m² where it is small."]}, "run_times": {"this_property": ["r²SCAN single point with electric field gradients (10 atoms, 2,880 k-points): 4.5 min on 4 vCPUs (Intel Xeon).", "r²SCAN single point with electric field gradients on a coarser k-mesh as a check (10 atoms, 1,500 k-points): 68 s on 4 vCPUs (Intel Xeon).", "r²SCAN single point (10 atoms, 648 k-points): 31 s on 4 vCPUs (AMD EPYC).", "Together these used 25 vCPU-minutes."]}}